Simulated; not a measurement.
{"material": "amorphous SiO₂/largely crystalline HfO₂ with an oxide layer of 75% Nb and 25% Te", "family": "dipole layers between amorphous silica and largely crystalline hafnia", "design": {"dopant": "Te", "codopant": "Nb", "share": 75}, "added_cations_1e14_per_cm2": {"Nb": 5.44, "Te": 1.81}, "method": "Learned potentials made this structure. NEP89 quenched the two films, and PET-MAD relaxed them, and then, with every mass set to 25 u, melted the middle of the stack at 5000 K, held it at 3200 K for 4.5 ps, cooled it to 1400 K in 9 ps and then to 100 K, and relaxed it. r²SCAN at 500 eV (PAW, Γ point, dipole correction) then relaxed it for up to 12 steps, towards 0.12 eV/Å. Atoms tagged 0 stayed where the potentials put them, and those tagged 2 moved as one body. The undoped stacks' and crystalline oxides' values were calculated beforehand in the DFT code, with the same PAW files. A threshold shift is the vacuum step of a blank, which is the same stack with a layer of HfO₂, less this stack's.", "check_against_measurements": "This method missed its check: for six elements, differences between mean shifts were 0.32 V off, where 0.25 was allowed and predicting no change gives 0.44. That supports a large change's direction, and not its size. The other quantities are unchecked. No measured shift was compared for Nb. No measured shift was compared for Te.", "limits": "There is no silicon channel, gate metal or fixed charge, and the layer was put at the interface by hand. The potentials have no explicit long-range electrostatics. PET-MAD's energies favour large dipoles more than r²SCAN's do, so it probably exaggerates differences between layers. The slab's free faces can set its gap. The melt's height is fixed by an assumed volume for each oxide, which the added thickness mostly repeats.", "note": "This is one small glass. Its step scatters from glass to glass by 0.6 to 1.2 V, depending on the layer, so only the mean of many is a prediction. A state's shares are as the DFT code divides it among the atoms, and another division would give other shares.", "zero_of_the_shifts": "The blank only adds HfO₂ to HfO₂, which should shift nothing, yet its vacuum step lies 0.26 ± 0.05 V from that of the stack with no layer, for an unknown cause. So the zero of these shifts is unsure by about that much, and those from the blank were mostly more negative than the measured ones.", "threshold_shift_of_all_cells_V": {"mean": -0.487, "standard_error": 0.064, "cells": 126, "mean_from_the_stack_with_no_layer": -0.21}, "r2SCAN": {"vacuum_step_hafnia_less_silica_eV": -1.083, "slab_gap_eV": 3.494, "highest_filled_state_shares": {"O": 0.94, "Si": 0.0, "Hf": 0.02, "Te": 0.02, "Nb": 0.02}, "lowest_empty_state_shares": {"O": 0.32, "Si": 0.0, "Hf": 0.02, "Te": 0.03, "Nb": 0.62}, "threshold_shift_V": 0.287, "largest_force_left_eV_per_angstrom": 0.893, "dopants": {"Nb": {"effective_coordination_number": 4.44, "oxygen_bond_angstrom": 1.91, "share_of_its_oxygens_on_Si": 0.2, "share_of_its_oxygens_on_Hf": 0.52}, "Te": {"effective_coordination_number": 3.39, "oxygen_bond_angstrom": 1.926, "share_of_its_oxygens_on_Si": 0.14, "share_of_its_oxygens_on_Hf": 0.43}}, "Si_O_Si_bridges": 45, "oxygens_on_one_Si": 6, "O_O_bonds": 0}, "structure_from_the_learned_potentials": {"cell_angstrom": [10.5, 10.5, 30.0], "elements": "O Si O O Si O O O Si O O O Si Si O O Si O O Si Si Si O O O O O O O Si Si O O Si O Si Si O Si O O O O O O O Si O O Si O Si O Si O Si O O O Si O O O Si O O Si Si O O O O O O Hf O O Hf O Hf O Hf O O Hf O O O O O O Hf O O Hf Hf O O Hf O Hf O O O O O O Hf Hf Hf O Hf O Hf Hf O Hf O O O O Hf O O O Hf Hf O O Hf O O O Hf O O Hf O O O Hf O O O O Te O Nb O O O Nb Nb O O O O O Nb Nb O O Nb O Te O O O O O O", "tags": "111010011110011110000000011011011100110100001000111110100110100100001011222122221211212122112121111122112111112221121122112212211222121112221221111111111111111111111111111", "positions_angstrom": [[0.716, 8.087, 12.644], [0.675, 8.545, 11.068], [5.989, 6.203, 9.245], [5.727, 4.44, 7.461], [4.038, 7.788, 11.997], [9.86, 3.636, 6.061], [4.069, 10.345, 7.8], [7.557, 8.266, 10.844], [1.964, 0.749, 10.914], [7.101, 4.04, 9.955], [5.595, 7.781, 12.501], [3.89, 1.062, 5.457], [5.192, 7.603, 6.245], [5.949, 1.274, 11.022], [0.798, 4.76, 9.952], [3.22, 5.727, 9.239], [1.62, 6.01, 9.358], [2.062, 2.992, 5.81], [9.553, 6.292, 6.219], [6.739, 4.906, 8.618], [4.602, 10.347, 6.254], [10.162, 10.208, 6.687], [0.714, 2.523, 7.997], [4.682, 3.587, 5.373], [3.867, 2.398, 7.716], [7.213, 9.674, 13.432], [2.414, 1.0, 12.484], [0.279, 1.008, 5.89], [8.912, 2.275, 9.247], [8.533, 8.674, 9.577], [3.622, 2.554, 6.096], [1.241, 7.273, 10.276], [3.226, 3.003, 14.452], [6.652, 8.945, 12.042], [6.201, 0.14, 6.422], [4.479, 6.776, 9.089], [1.443, 6.685, 13.116], [0.586, 1.472, 10.445], [4.22, 1.172, 8.742], [3.098, 1.185, 9.883], [7.399, 4.626, 5.485], [4.439, 8.884, 5.547], [8.222, 4.952, 7.932], [5.248, 6.187, 5.451], [5.658, 1.408, 9.418], [1.017, 6.368, 7.927], [5.783, 4.693, 5.868], [9.318, 7.638, 8.555], [0.454, 5.538, 12.527], [0.482, 4.305, 11.476], [3.411, 9.102, 12.706], [3.062, 10.405, 13.581], [1.76, 9.681, 10.771], [8.778, 4.847, 6.386], [5.917, 10.19, 11.314], [7.301, 9.563, 6.925], [8.658, 9.953, 6.146], [1.823, 3.501, 11.913], [2.982, 6.625, 12.498], [10.303, 7.266, 7.311], [7.404, 1.941, 11.366], [10.142, 0.188, 8.241], [4.367, 7.405, 7.616], [8.254, 3.034, 10.51], [7.586, 9.566, 8.527], [0.325, 8.695, 6.657], [10.347, 1.604, 9.009], [0.586, 2.57, 6.382], [9.455, 3.674, 11.428], [6.732, 8.081, 6.522], [9.788, 9.168, 10.515], [4.192, 7.781, 10.36], [8.763, 9.44, 22.612], [5.263, 6.718, 22.812], [1.764, 8.192, 24.197], [3.44, 5.346, 20.887], [3.505, 1.796, 24.621], [0.01, 0.355, 23.091], [5.256, 4.188, 22.615], [0.01, 5.604, 23.098], [3.42, 0.089, 17.189], [5.265, 8.191, 24.202], [2.008, 7.609, 19.664], [1.603, 10.43, 18.947], [7.011, 0.354, 23.099], [3.503, 7.815, 17.422], [7.009, 1.793, 24.626], [7.218, 2.761, 20.34], [0.013, 9.487, 24.565], [1.761, 6.717, 22.81], [4.882, 7.619, 19.708], [8.803, 3.935, 20.49], [1.76, 1.468, 22.805], [8.721, 0.219, 18.934], [8.757, 2.94, 24.202], [1.616, 9.307, 20.578], [3.562, 10.333, 20.736], [1.958, 10.201, 14.734], [7.141, 1.485, 18.455], [3.352, 5.313, 17.021], [1.758, 2.939, 24.199], [7.016, 9.487, 24.575], [4.029, 2.616, 17.229], [6.78, 3.365, 17.442], [3.513, 7.048, 24.621], [5.304, 1.888, 19.286], [1.76, 2.509, 18.864], [5.345, 3.643, 20.535], [0.0, 1.372, 19.005], [3.463, 6.334, 19.029], [0.01, 1.793, 24.622], [3.511, 5.604, 23.096], [8.762, 6.718, 22.811], [3.379, 1.352, 18.908], [1.765, 3.902, 20.456], [8.76, 1.47, 22.809], [0.03, 6.693, 19.401], [10.491, 0.168, 20.903], [3.515, 9.49, 24.573], [0.014, 7.045, 24.626], [3.479, 2.762, 20.65], [8.725, 9.336, 20.456], [5.268, 9.438, 22.616], [5.261, 1.466, 22.812], [7.1, 8.071, 20.758], [8.764, 8.191, 24.199], [7.01, 5.603, 23.1], [0.048, 5.361, 20.99], [8.802, 7.827, 18.986], [3.51, 0.354, 23.095], [7.001, 4.236, 24.576], [1.767, 9.439, 22.612], [5.156, 4.896, 18.878], [5.257, 2.942, 24.201], [7.031, 0.085, 21.001], [10.469, 2.803, 20.579], [5.465, 9.358, 20.545], [8.752, 4.19, 22.618], [7.015, 7.044, 24.627], [1.758, 4.188, 22.616], [7.158, 6.655, 19.315], [0.003, 4.236, 24.572], [3.506, 4.239, 24.573], [5.684, 4.567, 15.315], [0.223, 4.323, 16.491], [1.658, 9.986, 16.673], [6.954, 5.278, 20.918], [5.141, 8.627, 17.328], [0.573, 6.98, 17.35], [10.415, 8.157, 20.819], [5.809, 9.969, 18.592], [8.703, 4.119, 16.77], [6.253, 0.27, 14.765], [0.491, 0.939, 16.92], [6.398, 2.093, 14.009], [8.821, 5.314, 19.03], [4.762, 1.962, 11.824], [1.548, 6.418, 14.724], [4.992, 4.08, 17.028], [1.462, 5.665, 16.501], [9.009, 2.693, 18.369], [6.916, 0.802, 16.417], [3.544, 3.15, 12.766], [4.437, 0.463, 14.204], [6.73, 3.947, 13.843], [5.564, 9.119, 15.598], [8.198, 5.746, 16.529], [6.267, 7.193, 17.565], [1.604, 5.216, 18.883], [4.991, 4.363, 12.812], [8.301, 3.433, 15.102]]}, "structure_after_r2SCAN": {"cell_angstrom": [10.5, 10.5, 30.0], "elements": "O Si O O Si O O O Si O O O Si Si O O Si O O Si Si Si O O O O O O O Si Si O O Si O Si Si O Si O O O O O O O Si O O Si O Si O Si O Si O O O Si O O O Si O O Si Si O O O O O O Hf O O Hf O Hf O Hf O O Hf O O O O O O Hf O O Hf Hf O O Hf O Hf O O O O O O Hf Hf Hf O Hf O Hf Hf O Hf O O O O Hf O O O Hf Hf O O Hf O O O Hf O O Hf O O O Hf O O O O Te O Nb O O O Nb Nb O O O O O Nb Nb O O Nb O Te O O O O O O", "tags": "111010011110011110000000011011011100110100001000111110100110100100001011222122221211212122112121111122112111112221121122112212211222121112221221111111111111111111111111111", "positions_angstrom": [[0.692, 8.123, 12.597], [0.654, 8.548, 11.018], [5.989, 6.2, 9.243], [5.727, 4.44, 7.461], [4.031, 7.785, 11.935], [9.86, 3.636, 6.061], [4.069, 10.345, 7.8], [7.561, 8.178, 10.787], [1.952, 0.732, 10.879], [7.106, 4.034, 9.949], [5.589, 7.707, 12.415], [3.89, 1.062, 5.457], [5.192, 7.603, 6.245], [5.951, 1.247, 10.995], [0.924, 4.661, 9.954], [3.23, 5.726, 9.232], [1.629, 5.984, 9.353], [2.062, 2.992, 5.81], [9.553, 6.292, 6.219], [6.739, 4.906, 8.618], [4.602, 10.347, 6.254], [10.162, 10.208, 6.687], [0.714, 2.523, 7.997], [4.682, 3.587, 5.373], [3.867, 2.398, 7.716], [7.24, 9.555, 13.343], [2.364, 0.992, 12.445], [0.279, 1.008, 5.89], [8.899, 2.259, 9.209], [8.53, 8.664, 9.556], [3.622, 2.554, 6.096], [1.195, 7.246, 10.254], [3.596, 3.252, 14.679], [6.652, 8.865, 11.96], [6.201, 0.14, 6.422], [4.479, 6.776, 9.089], [1.391, 6.691, 13.003], [0.582, 1.483, 10.441], [4.22, 1.172, 8.742], [3.089, 1.19, 9.867], [7.399, 4.626, 5.485], [4.439, 8.884, 5.547], [8.222, 4.952, 7.932], [5.248, 6.187, 5.451], [5.664, 1.408, 9.396], [1.017, 6.368, 7.927], [5.783, 4.693, 5.868], [9.318, 7.638, 8.555], [0.361, 5.61, 12.363], [0.505, 4.268, 11.475], [3.499, 9.154, 12.597], [3.049, 10.394, 13.504], [1.748, 9.668, 10.687], [8.778, 4.847, 6.386], [5.96, 10.153, 11.253], [7.301, 9.563, 6.925], [8.658, 9.953, 6.146], [1.79, 3.508, 12.14], [2.937, 6.669, 12.422], [10.303, 7.266, 7.311], [7.412, 1.92, 11.332], [10.142, 0.188, 8.241], [4.367, 7.405, 7.616], [8.259, 3.016, 10.476], [7.586, 9.566, 8.527], [0.325, 8.695, 6.657], [10.347, 1.604, 9.009], [0.586, 2.57, 6.382], [9.477, 3.632, 11.386], [6.732, 8.081, 6.522], [9.761, 9.191, 10.502], [4.179, 7.821, 10.304], [8.686, 9.292, 22.233], [5.187, 6.569, 22.432], [1.687, 8.043, 23.818], [3.426, 5.15, 20.486], [3.428, 1.647, 24.241], [-0.067, 0.206, 22.711], [5.18, 4.039, 22.235], [-0.067, 5.455, 22.718], [3.219, -0.276, 16.966], [5.189, 8.042, 23.822], [1.869, 7.368, 19.307], [1.363, 10.109, 18.55], [6.934, 0.205, 22.719], [3.319, 7.492, 16.943], [6.932, 1.644, 24.247], [7.136, 2.644, 20.001], [-0.063, 9.338, 24.185], [1.684, 6.568, 22.43], [4.444, 7.633, 19.386], [8.74, 3.759, 20.168], [1.683, 1.319, 22.426], [8.621, 0.01, 18.592], [8.681, 2.791, 23.822], [1.519, 9.075, 20.223], [3.408, 10.226, 20.402], [1.899, 10.063, 14.56], [6.989, 1.296, 18.253], [3.188, 5.001, 16.633], [1.681, 2.791, 23.819], [6.94, 9.338, 24.195], [4.018, 2.226, 16.945], [6.616, 3.041, 17.017], [3.436, 6.899, 24.241], [5.205, 1.83, 19.071], [1.707, 2.215, 18.571], [5.222, 3.599, 20.119], [-0.101, 1.16, 18.662], [3.395, 6.135, 18.623], [-0.067, 1.644, 24.243], [3.434, 5.456, 22.716], [8.686, 6.569, 22.431], [3.378, 1.111, 18.656], [1.688, 3.681, 20.094], [8.683, 1.322, 22.429], [-0.006, 6.504, 19.09], [10.422, -0.008, 20.548], [3.439, 9.341, 24.193], [-0.062, 6.896, 24.246], [3.388, 2.61, 20.349], [8.615, 9.121, 20.081], [5.192, 9.289, 22.236], [5.184, 1.318, 22.433], [6.936, 7.919, 20.156], [8.688, 8.042, 23.819], [6.934, 5.454, 22.72], [-0.014, 5.166, 20.649], [8.806, 7.608, 18.6], [3.434, 0.205, 22.716], [6.924, 4.087, 24.196], [1.69, 9.29, 22.232], [5.036, 4.701, 18.334], [5.181, 2.793, 23.821], [6.958, -0.058, 20.601], [10.382, 2.615, 20.211], [5.351, 9.191, 20.17], [8.675, 4.041, 22.238], [6.938, 6.895, 24.247], [1.681, 4.04, 22.236], [7.199, 6.419, 18.704], [-0.074, 4.087, 24.192], [3.43, 4.09, 24.193], [5.793, 4.56, 14.979], [-0.065, 4.177, 16.254], [1.413, 9.73, 16.419], [6.911, 5.171, 20.45], [4.76, 8.644, 16.97], [0.402, 6.797, 17.045], [10.312, 7.972, 20.516], [5.42, 10.03, 18.293], [8.407, 3.962, 16.67], [6.189, 0.15, 14.578], [0.367, 0.766, 16.591], [6.469, 2.019, 13.944], [8.914, 5.028, 18.623], [4.762, 1.916, 11.806], [1.451, 6.304, 14.57], [4.686, 3.795, 16.414], [1.257, 5.428, 16.269], [8.864, 2.486, 18.022], [6.89, 0.489, 16.204], [3.566, 3.075, 12.866], [4.334, 0.632, 14.123], [6.826, 3.834, 13.592], [5.251, 9.057, 15.224], [7.597, 5.547, 16.727], [6.109, 7.472, 17.38], [1.529, 4.992, 18.496], [4.787, 4.357, 12.525], [8.343, 3.656, 14.781]]}, "run_times": ["melt and quench of 2 cells with the learned potential PET-MAD, 64 runs (171 atoms): 3,088 to 7,959 s each on 4 vCPUs (AMD EPYC, Intel Xeon).", "r²SCAN relaxation, 128 runs (171 atoms): 127 to 1,144 s each on 16 vCPUs (AMD EPYC, Intel Xeon).", "HSE06 single point, 4 runs (171 atoms): 452 to 833 s each on 16 vCPUs (AMD EPYC, Intel Xeon)."]}